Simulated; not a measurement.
{"formula": "Cs2ReCl5F", "space_group": "I4mm", "property": "electric field gradients and quadrupole couplings", "method": {"name": "r²SCAN+rVV10", "program": "dft", "known_error": "In our tests on 74 crystals, none a known magnet or with a U, 83 quadrupole couplings lay typically 10% from the measured ones, but small ones can be far off, and in four salts with nearly degenerate d orbitals Fe's Mössbauer splittings were mostly 1.6 to 3 times too large."}, "notes": ["The gradients are for atoms at rest. Vzz is the tensor's principal value of largest size. A coupling is the size of eQVzz/h, for the isotope's tabulated quadrupole moment Q (Stone, IAEA, INDC(NDS)-0833, 2021). A site's number counts its element's sites in the structure's order. The gradients are calculated with harder PAW data than usual, which can change the gradients at elements other than Re by about a tenth.", "Spin–orbit coupling is left out, which can move the gradients at and beside Re. In our tests it moved some heavy elements' by next to nothing, and Bi's in Bi₂Se₃ by over half.", "The gradients are those of the magnetic state, whose order, uneven filling of the orbitals or slight distortion can give a site a gradient or an asymmetry that the structure's symmetry forbids. Where it makes a site's atoms differ, the largest is given. An NQR line leaves out the hyperfine field of that order, which would split it.", "The remaining notes are on the crystal's structure and ground state.", "Without a U, the gap in r²SCAN+rVV10 of a compound with moments on an open d shell can be several times too narrow.", "With spin–orbit coupling a gap in r²SCAN+rVV10 is usually too narrow, so it needn't be nearer the real one than the gap without.", "The magnetic orders were compared without spin–orbit coupling, which is strong on Re, and can change which is lowest.", "r²SCAN+rVV10 can choose the wrong magnetic order, or give one to a crystal that really has none."], "values": {"sites": {"Cs": {"Vzz_1e21_V_per_m2": 3.54, "asymmetry": 0.02, "isotope": "133Cs", "quadrupole_coupling_size_MHz": 0.294, "highest_NQR_line_MHz": 0.063}, "Re": {"Vzz_1e21_V_per_m2": -8.68, "asymmetry": 0.0, "Vzz_axis": "along c (towards a neighbouring F)", "isotope": "187Re", "quadrupole_coupling_size_MHz": 407, "highest_NQR_line_MHz": 122}, "Cl1": {"Vzz_1e21_V_per_m2": 13.1, "asymmetry": 0.0, "isotope": "35Cl", "quadrupole_coupling_size_MHz": 25.9, "highest_NQR_line_MHz": 12.9}, "Cl2": {"Vzz_1e21_V_per_m2": 14.1, "asymmetry": 0.03, "isotope": "35Cl", "quadrupole_coupling_size_MHz": 27.8, "highest_NQR_line_MHz": 13.9}, "F": {"Vzz_1e21_V_per_m2": 11.3, "asymmetry": 0.0}}}, "structure": {"cell": {"a": 7.069, "c": 10.222}, "sites": [["Cs", "4b", 0, 0.5, 0], ["Re", "2a", 0, 0, 0.2479], ["Cl", "2a", 0, 0, 0.0164], ["Cl", "8c", 0.2367, 0.2367, 0.2514], ["F", "2a", 0, 0, 0.4389]], "relaxed_in": "r²SCAN+rVV10", "starting_structure": "a calculated one from the Alexandria database"}, "ground_state": {"method": "r²SCAN+rVV10", "program": "dft", "energy_above_hull_meV_per_atom": 19, "magnetic_order": "antiferromagnetic"}, "notes_on_the_results": {"notes": ["By Löwdin's projections, Re's d orbitals hold 5.17 electrons, and dxy + dx²−y² − (dxz + dyz)/2 − dz² is +0.10, with z along the axis of Vzz. These counts move charge from anions to cations, so they compare only between sites with like neighbours, and to about 0.03 electron. A positive imbalance makes Vzz more positive, but uneven p orbitals, which aren't counted, often outweigh it."]}, "run_times": {"this_property": ["r²SCAN+rVV10 single point with electric field gradients (18 atoms, 72 k-points, spin-polarised, 800 eV cutoff): 2.3 min on 16 vCPUs (Intel Xeon).", "r²SCAN+rVV10 single point (18 atoms, 72 k-points, spin-polarised): 39 s on 16 vCPUs (Intel Xeon).", "Together these used 47 vCPU-minutes."]}}